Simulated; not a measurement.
{"material": "amorphous Ta₀.₈Ca₀.₂O₂.₂ on GaN", "family": "amorphous insulators on GaN and silicon carbide", "design": {"channel": "GaN", "host": "Ta", "guest": "Ca", "share": 0.2, "nitrogen": 0}, "what": "one periodic stack of amorphous Ta₀.₈Ca₀.₂O₂.₂ and GaN(0001), with two interfaces", "formula": "Ca7Ga120Ta28H18N120O86", "method": "Quenched from the melt with the learned potential PET-MAD, and partly relaxed in r²SCAN with the channel's inner planes held. The barriers use this stack's line-up, HSE06 edges for the channel, and dielectric-dependent PBE0 edges for the vibrating glass. The channel is two mirrored halves, whose backs are capped with hydrogen and face each other across a gap.", "check_against_measurements": {"summary": "Barriers for holes were compared with 18 photoemission values from three groups, mostly of simple oxides on GaN. A change of insulator within one group's values was 0.63 eV off, against 1.03 eV for predicting no change, but among the metal oxides alone it was hardly better than predicting no change. Barriers for electrons failed the same check (1.6 eV off, no better than no change), and oxynitrides, the interface's own dipole and the other properties are unchecked.", "properties": {"barrier for holes": {"bar": "missed, with an error in a change of 0.63 eV, where 0.5 was allowed and predicting no change gives 1.03", "least_change_taken_as_resolved": "0.65 eV"}}, "failed": {"barrier for electrons": "an error in a change of 1.63 eV, against a bar of 0.50 and 1.60 for predicting no change"}}, "known_limit": "Against 12 measured cases on GaN and SiC, ten of this method's conduction edges were within about 0.8 eV, as often high as low. MgO's was about 3 eV too low, and that of an oxide of Al and Ti 1.5 eV too high. So a change in the barrier for electrons between insulators was no better than predicting none.", "caveats": ["By our own rule, a cell is partly crystallised if its cations' strongest Bragg peak is over half a perfect crystal's. Glassy ones have 0.15 to 0.4 of it, and some lie between.", "The hybrid's gaps of these glasses can miss those of real films by about 2 eV either way. Silica's is 9.9 eV against a measured 8.9 (Afanas'ev and Stesmans, 2000), and MgO's barriers on GaN are 2.3 eV for holes and 0.1 for electrons, against a measured 1.2 and 2.8 (Supardan and colleagues, 2019)."], "against_photoemission": "This very pair wasn't compared. In the check's Ta₂O₅ on GaN, the insulator's conduction edge over the channel's valence edge is 0.78 eV above one group's measured value, and the barrier for holes is 0.44 eV above one group's measured value. This design may miss by another amount.", "quench_ps": 13.8, "partly_crystallised": false, "strongest_bragg_peak_of_the_cations": 0.225, "barriers_ev": {"electrons": 1.406, "holes": 1.044}, "r2scan_gap_at_one_k_point_ev": 2.408, "largest_force_left_ev_angstrom": 0.489, "structure_from_learned_potential": {"lattice_angstrom": [[9.567, 5.524, 0.0], [-9.567, 5.524, 0.0], [0.0, 0.0, 47.491]], "sites_fractional": [["Ga", 0.9974, 0.4989, 0.5898], ["Ga", 0.1696, 0.8377, 0.5921], ["Ga", 0.9984, 0.9998, 0.5915], ["Ga", 0.1688, 0.3359, 0.5893], ["Ga", 0.3381, 0.6697, 0.5906], ["Ga", 0.3363, 0.1667, 0.5913], ["Ga", 0.4993, 0.4975, 0.5908], ["Ga", 0.669, 0.8374, 0.59], ["Ga", 0.4993, 0.9991, 0.5904], ["Ga", 0.6669, 0.3344, 0.5908], ["Ga", 0.8343, 0.6675, 0.5898], ["Ga", 0.8356, 0.1682, 0.5899], ["N", 0.167, 0.6676, 0.5789], ["N", 0.3345, 0.0012, 0.5768], ["N", 0.1685, 0.1665, 0.5785], ["N", 0.3358, 0.5022, 0.5771], ["N", 0.5026, 0.836, 0.5762], ["N", 0.5006, 0.3318, 0.5767], ["N", 0.6662, 0.6675, 0.5781], ["N", 0.8351, 0.0022, 0.5763], ["N", 0.6672, 0.1675, 0.5781], ["N", 0.8325, 0.4997, 0.5765], ["N", 0.0019, 0.8348, 0.5779], ["N", 0.0011, 0.3352, 0.5763], ["Ga", 0.1669, 0.6672, 0.5368], ["Ga", 0.3335, 0.0003, 0.5362], ["Ga", 0.1671, 0.1662, 0.5366], ["Ga", 0.3341, 0.5006, 0.5361], ["Ga", 0.5006, 0.834, 0.5358], ["Ga", 0.5, 0.3328, 0.5361], ["Ga", 0.6663, 0.6667, 0.5364], ["Ga", 0.8337, 0.0003, 0.5359], ["Ga", 0.6666, 0.1667, 0.5365], ["Ga", 0.8329, 0.4995, 0.5358], ["Ga", 0.0008, 0.8339, 0.5365], ["Ga", 0.9999, 0.3335, 0.5357], ["N", 0.0, 0.5, 0.5226], ["N", 0.1667, 0.8333, 0.5226], ["N", 0.0, 0.0, 0.5226], ["N", 0.1667, 0.3333, 0.5226], ["N", 0.3333, 0.6667, 0.5226], ["N", 0.3333, 0.1667, 0.5226], ["N", 0.5, 0.5, 0.5226], ["N", 0.6667, 0.8333, 0.5226], ["N", 0.5, 0.0, 0.5226], ["N", 0.6667, 0.3333, 0.5226], ["N", 0.8333, 0.6667, 0.5226], ["N", 0.8333, 0.1667, 0.5226], ["Ga", 0.0, 0.5, 0.4814], ["Ga", 0.1667, 0.8333, 0.4814], ["Ga", 0.0, 0.0, 0.4814], ["Ga", 0.1667, 0.3333, 0.4814], ["Ga", 0.3333, 0.6667, 0.4814], ["Ga", 0.3333, 0.1667, 0.4814], ["Ga", 0.5, 0.5, 0.4814], ["Ga", 0.6667, 0.8333, 0.4814], ["Ga", 0.5, 0.0, 0.4814], ["Ga", 0.6667, 0.3333, 0.4814], ["Ga", 0.8333, 0.6667, 0.4814], ["Ga", 0.8333, 0.1667, 0.4814], ["N", 0.1667, 0.6667, 0.4679], ["N", 0.3333, 1.0, 0.4679], ["N", 0.1667, 0.1667, 0.4679], ["N", 0.3333, 0.5, 0.4679], ["N", 0.5, 0.8333, 0.4679], ["N", 0.5, 0.3333, 0.4679], ["N", 0.6667, 0.6667, 0.4679], ["N", 0.8333, 1.0, 0.4679], ["N", 0.6667, 0.1667, 0.4679], ["N", 0.8333, 0.5, 0.4679], ["N", 0.0, 0.8333, 0.4679], ["N", 1.0, 0.3333, 0.4679], ["Ga", 0.1667, 0.6667, 0.4267], ["Ga", 0.3333, 1.0, 0.4267], ["Ga", 0.1667, 0.1667, 0.4267], ["Ga", 0.3333, 0.5, 0.4267], ["Ga", 0.5, 0.8333, 0.4267], ["Ga", 0.5, 0.3333, 0.4267], ["Ga", 0.6667, 0.6667, 0.4267], ["Ga", 0.8333, 1.0, 0.4267], ["Ga", 0.6667, 0.1667, 0.4267], ["Ga", 0.8333, 0.5, 0.4267], ["Ga", 0.0, 0.8333, 0.4267], ["Ga", 1.0, 0.3333, 0.4267], ["N", 0.0, 0.5, 0.4133], ["N", 0.1667, 0.8333, 0.4133], ["N", 0.0, 0.0, 0.4133], ["N", 0.1667, 0.3333, 0.4133], ["N", 0.3333, 0.6667, 0.4133], ["N", 0.3333, 0.1667, 0.4133], ["N", 0.5, 0.5, 0.4133], ["N", 0.6667, 0.8333, 0.4133], ["N", 0.5, 0.0, 0.4133], ["N", 0.6667, 0.3333, 0.4133], ["N", 0.8333, 0.6667, 0.4133], ["N", 0.8333, 0.1667, 0.4133], ["Ga", 0.0, 0.5, 0.372], ["Ga", 0.1667, 0.8333, 0.372], ["Ga", 0.0, 0.0, 0.372], ["Ga", 0.1667, 0.3333, 0.372], ["Ga", 0.3333, 0.6667, 0.372], ["Ga", 0.3333, 0.1667, 0.372], ["Ga", 0.5, 0.5, 0.372], ["Ga", 0.6667, 0.8333, 0.372], ["Ga", 0.5, 0.0, 0.372], ["Ga", 0.6667, 0.3333, 0.372], ["Ga", 0.8333, 0.6667, 0.372], ["Ga", 0.8333, 0.1667, 0.372], ["N", 0.1667, 0.6667, 0.3586], ["N", 0.3333, 1.0, 0.3586], ["N", 0.1667, 0.1667, 0.3586], ["N", 0.3333, 0.5, 0.3586], ["N", 0.5, 0.8333, 0.3586], ["N", 0.5, 0.3333, 0.3586], ["N", 0.6667, 0.6667, 0.3586], ["N", 0.8333, 1.0, 0.3586], ["N", 0.6667, 0.1667, 0.3586], ["N", 0.8333, 0.5, 0.3586], ["N", 0.0, 0.8333, 0.3586], ["N", 1.0, 0.3333, 0.3586], ["H", 0.3333, 1.0, 0.3371], ["H", 0.1667, 0.1667, 0.3371], ["H", 0.3333, 0.5, 0.3371], ["H", 0.5, 0.8333, 0.3371], ["H", 0.6667, 0.6667, 0.3371], ["H", 0.6667, 0.1667, 0.3371], ["H", 0.8333, 0.5, 0.3371], ["H", 0.0, 0.8333, 0.3371], ["H", 1.0, 0.3333, 0.3371], ["Ga", 0.9988, 0.4988, 0.0003], ["Ga", 0.1664, 0.8294, 0.9994], ["Ga", 0.0004, 0.9998, 0.0002], ["Ga", 0.1702, 0.3328, 0.0005], ["Ga", 0.3335, 0.665, 0.0006], ["Ga", 0.3349, 0.1678, 0.9987], ["Ga", 0.5003, 0.4999, 0.001], ["Ga", 0.6647, 0.8303, 0.0004], ["Ga", 0.4969, 0.9956, 0.9985], ["Ga", 0.6671, 0.3356, 0.9991], ["Ga", 0.8311, 0.6662, 0.0027], ["Ga", 0.8324, 0.1642, 0.0018], ["N", 0.1664, 0.6644, 0.0136], ["N", 0.3321, 0.9999, 0.0125], ["N", 0.1682, 0.1655, 0.0137], ["N", 0.3331, 0.4989, 0.0138], ["N", 0.4991, 0.8333, 0.0138], ["N", 0.5001, 0.3327, 0.0135], ["N", 0.6636, 0.6653, 0.0151], ["N", 0.8319, 0.9958, 0.0138], ["N", 0.6637, 0.1656, 0.012], ["N", 0.8327, 0.4985, 0.0141], ["N", 0.0016, 0.8334, 0.013], ["N", 0.002, 0.3328, 0.0134], ["Ga", 0.1667, 0.6665, 0.0546], ["Ga", 0.3334, 0.0004, 0.0539], ["Ga", 0.1674, 0.1666, 0.0546], ["Ga", 0.3334, 0.5, 0.0549], ["Ga", 0.5001, 0.8338, 0.0546], ["Ga", 0.5, 0.333, 0.0545], ["Ga", 0.6658, 0.6666, 0.0554], ["Ga", 0.8331, 0.9988, 0.0548], ["Ga", 0.6655, 0.1664, 0.0541], ["Ga", 0.8331, 0.4992, 0.0549], ["Ga", 0.001, 0.8339, 0.0546], ["Ga", 0.0009, 0.3338, 0.0547], ["N", 0.0, 0.5, 0.0682], ["N", 0.1667, 0.8333, 0.0682], ["N", 0.0, 0.0, 0.0682], ["N", 0.1667, 0.3333, 0.0682], ["N", 0.3333, 0.6667, 0.0682], ["N", 0.3333, 0.1667, 0.0682], ["N", 0.5, 0.5, 0.0682], ["N", 0.6667, 0.8333, 0.0682], ["N", 0.5, 0.0, 0.0682], ["N", 0.6667, 0.3333, 0.0682], ["N", 0.8333, 0.6667, 0.0682], ["N", 0.8333, 0.1667, 0.0682], ["Ga", 0.0, 0.5, 0.1094], ["Ga", 0.1667, 0.8333, 0.1094], ["Ga", 0.0, 0.0, 0.1094], ["Ga", 0.1667, 0.3333, 0.1094], ["Ga", 0.3333, 0.6667, 0.1094], ["Ga", 0.3333, 0.1667, 0.1094], ["Ga", 0.5, 0.5, 0.1094], ["Ga", 0.6667, 0.8333, 0.1094], ["Ga", 0.5, 0.0, 0.1094], ["Ga", 0.6667, 0.3333, 0.1094], ["Ga", 0.8333, 0.6667, 0.1094], ["Ga", 0.8333, 0.1667, 0.1094], ["N", 0.1667, 0.6667, 0.1229], ["N", 0.3333, 1.0, 0.1229], ["N", 0.1667, 0.1667, 0.1229], ["N", 0.3333, 0.5, 0.1229], ["N", 0.5, 0.8333, 0.1229], ["N", 0.5, 0.3333, 0.1229], ["N", 0.6667, 0.6667, 0.1229], ["N", 0.8333, 1.0, 0.1229], ["N", 0.6667, 0.1667, 0.1229], ["N", 0.8333, 0.5, 0.1229], ["N", 0.0, 0.8333, 0.1229], ["N", 1.0, 0.3333, 0.1229], ["Ga", 0.1667, 0.6667, 0.1641], ["Ga", 0.3333, 1.0, 0.1641], ["Ga", 0.1667, 0.1667, 0.1641], ["Ga", 0.3333, 0.5, 0.1641], ["Ga", 0.5, 0.8333, 0.1641], ["Ga", 0.5, 0.3333, 0.1641], ["Ga", 0.6667, 0.6667, 0.1641], ["Ga", 0.8333, 1.0, 0.1641], ["Ga", 0.6667, 0.1667, 0.1641], ["Ga", 0.8333, 0.5, 0.1641], ["Ga", 0.0, 0.8333, 0.1641], ["Ga", 1.0, 0.3333, 0.1641], ["N", 0.0, 0.5, 0.1775], ["N", 0.1667, 0.8333, 0.1775], ["N", 0.0, 0.0, 0.1775], ["N", 0.1667, 0.3333, 0.1775], ["N", 0.3333, 0.6667, 0.1775], ["N", 0.3333, 0.1667, 0.1775], ["N", 0.5, 0.5, 0.1775], ["N", 0.6667, 0.8333, 0.1775], ["N", 0.5, 0.0, 0.1775], ["N", 0.6667, 0.3333, 0.1775], ["N", 0.8333, 0.6667, 0.1775], ["N", 0.8333, 0.1667, 0.1775], ["Ga", 0.0, 0.5, 0.2187], ["Ga", 0.1667, 0.8333, 0.2187], ["Ga", 0.0, 0.0, 0.2187], ["Ga", 0.1667, 0.3333, 0.2187], ["Ga", 0.3333, 0.6667, 0.2187], ["Ga", 0.3333, 0.1667, 0.2187], ["Ga", 0.5, 0.5, 0.2187], ["Ga", 0.6667, 0.8333, 0.2187], ["Ga", 0.5, 0.0, 0.2187], ["Ga", 0.6667, 0.3333, 0.2187], ["Ga", 0.8333, 0.6667, 0.2187], ["Ga", 0.8333, 0.1667, 0.2187], ["N", 0.1667, 0.6667, 0.2322], ["N", 0.3333, 1.0, 0.2322], ["N", 0.1667, 0.1667, 0.2322], ["N", 0.3333, 0.5, 0.2322], ["N", 0.5, 0.8333, 0.2322], ["N", 0.5, 0.3333, 0.2322], ["N", 0.6667, 0.6667, 0.2322], ["N", 0.8333, 1.0, 0.2322], ["N", 0.6667, 0.1667, 0.2322], ["N", 0.8333, 0.5, 0.2322], ["N", 0.0, 0.8333, 0.2322], ["N", 1.0, 0.3333, 0.2322], ["H", 0.3333, 1.0, 0.2537], ["H", 0.1667, 0.1667, 0.2537], ["H", 0.3333, 0.5, 0.2537], ["H", 0.5, 0.8333, 0.2537], ["H", 0.6667, 0.6667, 0.2537], ["H", 0.6667, 0.1667, 0.2537], ["H", 0.8333, 0.5, 0.2537], ["H", 0.0, 0.8333, 0.2537], ["H", 1.0, 0.3333, 0.2537], ["O", 0.8909, 0.0604, 0.8557], ["O", 0.837, 0.6419, 0.628], ["Ta", 0.6942, 0.5223, 0.9393], ["O", 0.9211, 0.5632, 0.7301], ["O", 0.3936, 0.8751, 0.6772], ["O", 0.6786, 0.8712, 0.6288], ["Ta", 0.3135, 0.0276, 0.7821], ["O", 0.7524, 0.7815, 0.7646], ["O", 0.1997, 0.9535, 0.6853], ["O", 0.9002, 0.9821, 0.8047], ["Ta", 0.0354, 0.4986, 0.7072], ["O", 0.3974, 0.3784, 0.6828], ["O", 0.4905, 0.4991, 0.9613], ["O", 0.3196, 0.9561, 0.9138], ["Ta", 0.0215, 0.3455, 0.6509], ["Ta", 0.4816, 0.7005, 0.8169], ["Ca", 0.6796, 0.1678, 0.7016], ["Ta", 0.3431, 0.9936, 0.6551], ["O", 0.8505, 0.1556, 0.9637], ["O", 0.9611, 0.4677, 0.6294], ["O", 0.6692, 0.4672, 0.6755], ["O", 0.7976, 0.6602, 0.965], ["O", 0.4643, 0.191, 0.769], ["O", 0.9223, 0.0855, 0.908], ["O", 0.3119, 0.8865, 0.7631], ["O", 0.417, 0.3579, 0.8615], ["Ta", 0.7701, 0.8754, 0.7237], ["O", 0.3638, 0.1644, 0.6309], ["Ta", 0.3386, 0.3272, 0.9345], ["O", 0.2113, 0.1269, 0.8477], ["O", 0.9125, 0.4122, 0.8862], ["O", 0.4831, 0.9827, 0.6294], ["O", 0.0164, 0.3399, 0.9229], ["O", 0.6335, 0.7999, 0.9624], ["Ta", 0.8265, 0.5093, 0.6526], ["O", 0.3307, 0.5743, 0.7187], ["O", 0.4593, 0.7898, 0.915], ["O", 0.8745, 0.3808, 0.6814], ["O", 0.6697, 0.3505, 0.6304], ["O", 0.348, 0.0272, 0.8199], ["O", 0.4874, 0.4528, 0.6282], ["Ta", 0.5919, 0.5909, 0.7678], ["O", 0.3654, 0.4966, 0.9134], ["Ta", 0.0741, 0.1041, 0.873], ["Ta", 0.4983, 0.3345, 0.655], ["Ta", 0.9945, 0.502, 0.9229], ["O", 0.5519, 0.5635, 0.8057], ["O", 0.4962, 0.162, 0.8746], ["O", 0.153, 0.0414, 0.7746], ["O", 0.4874, 0.1681, 0.6748], ["Ta", 0.6587, 0.2653, 0.7816], ["O", 0.0875, 0.2951, 0.8729], ["O", 0.6627, 0.3602, 0.9603], ["O", 0.5177, 0.6924, 0.6765], ["Ta", 0.9953, 0.172, 0.9424], ["O", 0.1686, 0.6496, 0.9132], ["O", 0.0423, 0.5013, 0.8397], ["O", 0.4506, 0.453, 0.7435], ["Ta", 0.8777, 0.22, 0.8843], ["O", 0.6414, 0.9312, 0.7246], ["O", 0.6454, 0.6682, 0.7214], ["O", 0.8421, 0.4207, 0.7976], ["O", 0.3435, 0.6643, 0.9615], ["Ta", 0.5095, 0.831, 0.6534], ["O", 0.0145, 0.0252, 0.9613], ["Ca", 0.2439, 0.431, 0.7569], ["Ta", 0.7948, 0.0745, 0.8217], ["O", 0.1831, 0.3182, 0.9607], ["O", 0.3278, 0.6989, 0.8284], ["O", 0.9661, 0.66, 0.6771], ["O", 0.9874, 0.4995, 0.9621], ["O", 0.2, 0.8761, 0.63], ["O", 0.3825, 0.7003, 0.6279], ["O", 0.4667, 0.6827, 0.7739], ["Ta", 0.4661, 0.5468, 0.7037], ["O", 0.6743, 0.006, 0.6694], ["O", 0.9653, 0.7515, 0.7842], ["O", 0.6312, 0.8848, 0.8209], ["O", 0.4692, 0.9705, 0.9599], ["O", 0.7768, 0.199, 0.8487], ["O", 0.7066, 0.5013, 0.7689], ["Ta", 0.5422, 0.5249, 0.879], ["O", 0.943, 0.2353, 0.8028], ["O", 0.9757, 0.8391, 0.7304], ["O", 0.9652, 0.9938, 0.6294], ["O", 0.0779, 0.5627, 0.7757], ["Ca", 0.2305, 0.5375, 0.8687], ["O", 0.174, 0.8157, 0.9606], ["Ta", 0.9534, 0.9235, 0.774], ["O", 0.1409, 0.495, 0.6753], ["Ca", 0.1195, 0.9491, 0.9291], ["O", 0.1571, 0.3545, 0.6276], ["O", 0.3473, 0.1934, 0.9596], ["O", 0.032, 0.936, 0.888], ["Ca", 0.4052, 0.793, 0.7368], ["O", 0.6363, 0.6417, 0.9158], ["Ta", 0.4198, 0.1968, 0.8452], ["Ta", 0.846, 0.0172, 0.6543], ["O", 0.1719, 0.7062, 0.7155], ["O", 0.5163, 0.371, 0.9157], ["O", 0.7016, 0.5474, 0.8653], ["Ta", 0.055, 0.4333, 0.8061], ["O", 0.4899, 0.6332, 0.8568], ["O", 0.8417, 0.9053, 0.6864], ["O", 0.048, 0.383, 0.7311], ["O", 0.9731, 0.1878, 0.6744], ["Ca", 0.5393, 0.1571, 0.9221], ["Ta", 0.3242, 0.8276, 0.9365], ["Ta", 0.4986, 0.6767, 0.9375], ["O", 0.5762, 0.2958, 0.8206], ["Ca", 0.791, 0.4212, 0.8471], ["O", 0.1952, 0.1896, 0.9121], ["Ta", 0.0703, 0.7942, 0.7042], ["Ta", 0.9123, 0.5764, 0.7693], ["O", 0.2251, 0.4444, 0.8032], ["O", 0.9143, 0.0232, 0.7457], ["O", 0.8606, 0.1802, 0.6287], ["O", 0.8491, 0.553, 0.9188], ["O", 0.6706, 0.1172, 0.7966], ["O", 0.727, 0.1561, 0.9072], ["O", 0.7165, 0.2638, 0.7459]]}, "structure_after_r2scan": {"lattice_angstrom": [[9.567, 5.524, 0.0], [-9.567, 5.524, 0.0], [0.0, 0.0, 47.491]], "sites_fractional": [["Ga", 0.9963, 0.4979, 0.59], ["Ga", 0.1677, 0.8381, 0.5917], ["Ga", 0.9958, 0.9981, 0.5917], ["Ga", 0.1668, 0.3352, 0.5896], ["Ga", 0.3357, 0.6695, 0.5908], ["Ga", 0.3352, 0.1678, 0.5913], ["Ga", 0.4983, 0.498, 0.591], ["Ga", 0.6664, 0.8365, 0.5905], ["Ga", 0.4975, 0.9996, 0.5904], ["Ga", 0.6657, 0.3344, 0.5914], ["Ga", 0.833, 0.6665, 0.5896], ["Ga", 0.8338, 0.1673, 0.5904], ["N", 0.1652, 0.6676, 0.5788], ["N", 0.3333, 0.0022, 0.5767], ["N", 0.1661, 0.1657, 0.5787], ["N", 0.3342, 0.5019, 0.5773], ["N", 0.5008, 0.8359, 0.5764], ["N", 0.5001, 0.3328, 0.5769], ["N", 0.6651, 0.6676, 0.5782], ["N", 0.8327, 0.0013, 0.5766], ["N", 0.6663, 0.1678, 0.5783], ["N", 0.8315, 0.4986, 0.5765], ["N", 0.9999, 0.8344, 0.5777], ["N", 0.9992, 0.3341, 0.5765], ["Ga", 0.1666, 0.6671, 0.5368], ["Ga", 0.3335, 0.0005, 0.5361], ["Ga", 0.1667, 0.1661, 0.5368], ["Ga", 0.3339, 0.5006, 0.5362], ["Ga", 0.5004, 0.8341, 0.536], ["Ga", 0.5001, 0.333, 0.5362], ["Ga", 0.6661, 0.6668, 0.5365], ["Ga", 0.8333, 0.0002, 0.5361], ["Ga", 0.6665, 0.1669, 0.5367], ["Ga", 0.8328, 0.4993, 0.5359], ["Ga", 0.0005, 0.8339, 0.5365], ["Ga", 0.9996, 0.3333, 0.5358], ["N", 0.0, 0.5, 0.5226], ["N", 0.1667, 0.8333, 0.5226], ["N", 0.0, 0.0, 0.5226], ["N", 0.1667, 0.3333, 0.5226], ["N", 0.3333, 0.6667, 0.5226], ["N", 0.3333, 0.1667, 0.5226], ["N", 0.5, 0.5, 0.5226], ["N", 0.6667, 0.8333, 0.5226], ["N", 0.5, 0.0, 0.5226], ["N", 0.6667, 0.3333, 0.5226], ["N", 0.8333, 0.6667, 0.5226], ["N", 0.8333, 0.1667, 0.5226], ["Ga", 0.0, 0.5, 0.4814], ["Ga", 0.1667, 0.8333, 0.4814], ["Ga", 0.0, 0.0, 0.4814], ["Ga", 0.1667, 0.3333, 0.4814], ["Ga", 0.3333, 0.6667, 0.4814], ["Ga", 0.3333, 0.1667, 0.4814], ["Ga", 0.5, 0.5, 0.4814], ["Ga", 0.6667, 0.8333, 0.4814], ["Ga", 0.5, 0.0, 0.4814], ["Ga", 0.6667, 0.3333, 0.4814], ["Ga", 0.8333, 0.6667, 0.4814], ["Ga", 0.8333, 0.1667, 0.4814], ["N", 0.1667, 0.6667, 0.4679], ["N", 0.3333, 1.0, 0.4679], ["N", 0.1667, 0.1667, 0.4679], ["N", 0.3333, 0.5, 0.4679], ["N", 0.5, 0.8333, 0.4679], ["N", 0.5, 0.3333, 0.4679], ["N", 0.6667, 0.6667, 0.4679], ["N", 0.8333, 1.0, 0.4679], ["N", 0.6667, 0.1667, 0.4679], ["N", 0.8333, 0.5, 0.4679], ["N", 0.0, 0.8333, 0.4679], ["N", 1.0, 0.3333, 0.4679], ["Ga", 0.1667, 0.6667, 0.4267], ["Ga", 0.3333, 1.0, 0.4267], ["Ga", 0.1667, 0.1667, 0.4267], ["Ga", 0.3333, 0.5, 0.4267], ["Ga", 0.5, 0.8333, 0.4267], ["Ga", 0.5, 0.3333, 0.4267], ["Ga", 0.6667, 0.6667, 0.4267], ["Ga", 0.8333, 1.0, 0.4267], ["Ga", 0.6667, 0.1667, 0.4267], ["Ga", 0.8333, 0.5, 0.4267], ["Ga", 0.0, 0.8333, 0.4267], ["Ga", 1.0, 0.3333, 0.4267], ["N", 0.0, 0.5, 0.4133], ["N", 0.1667, 0.8333, 0.4133], ["N", 0.0, 0.0, 0.4133], ["N", 0.1667, 0.3333, 0.4133], ["N", 0.3333, 0.6667, 0.4133], ["N", 0.3333, 0.1667, 0.4133], ["N", 0.5, 0.5, 0.4133], ["N", 0.6667, 0.8333, 0.4133], ["N", 0.5, 0.0, 0.4133], ["N", 0.6667, 0.3333, 0.4133], ["N", 0.8333, 0.6667, 0.4133], ["N", 0.8333, 0.1667, 0.4133], ["Ga", 0.0, 0.5, 0.372], ["Ga", 0.1667, 0.8333, 0.372], ["Ga", 0.0, 0.0, 0.372], ["Ga", 0.1667, 0.3333, 0.372], ["Ga", 0.3333, 0.6667, 0.372], ["Ga", 0.3333, 0.1667, 0.372], ["Ga", 0.5, 0.5, 0.372], ["Ga", 0.6667, 0.8333, 0.372], ["Ga", 0.5, 0.0, 0.372], ["Ga", 0.6667, 0.3333, 0.372], ["Ga", 0.8333, 0.6667, 0.372], ["Ga", 0.8333, 0.1667, 0.372], ["N", 0.1667, 0.6667, 0.3586], ["N", 0.3333, 1.0, 0.3586], ["N", 0.1667, 0.1667, 0.3586], ["N", 0.3333, 0.5, 0.3586], ["N", 0.5, 0.8333, 0.3586], ["N", 0.5, 0.3333, 0.3586], ["N", 0.6667, 0.6667, 0.3586], ["N", 0.8333, 1.0, 0.3586], ["N", 0.6667, 0.1667, 0.3586], ["N", 0.8333, 0.5, 0.3586], ["N", 0.0, 0.8333, 0.3586], ["N", 1.0, 0.3333, 0.3586], ["H", 0.3333, 1.0, 0.3371], ["H", 0.1667, 0.1667, 0.3371], ["H", 0.3333, 0.5, 0.3371], ["H", 0.5, 0.8333, 0.3371], ["H", 0.6667, 0.6667, 0.3371], ["H", 0.6667, 0.1667, 0.3371], ["H", 0.8333, 0.5, 0.3371], ["H", 0.0, 0.8333, 0.3371], ["H", 1.0, 0.3333, 0.3371], ["Ga", 0.0007, 0.5023, 0.0001], ["Ga", 0.1689, 0.8339, 0.9994], ["Ga", 0.0017, 0.0032, 0.9991], ["Ga", 0.1711, 0.3352, 0.0004], ["Ga", 0.3353, 0.6686, 0.0007], ["Ga", 0.3363, 0.1709, 0.9986], ["Ga", 0.502, 0.5021, 0.0012], ["Ga", 0.6659, 0.8324, 0.0005], ["Ga", 0.4994, 0.9996, 0.9988], ["Ga", 0.668, 0.3374, 0.9997], ["Ga", 0.8332, 0.6687, 0.0025], ["Ga", 0.8343, 0.1671, 0.0012], ["N", 0.1683, 0.668, 0.0135], ["N", 0.3346, 0.0036, 0.0126], ["N", 0.1689, 0.1677, 0.0134], ["N", 0.3346, 0.5016, 0.0137], ["N", 0.501, 0.8362, 0.0139], ["N", 0.5011, 0.3349, 0.0137], ["N", 0.6658, 0.6675, 0.015], ["N", 0.8338, 0.9989, 0.0134], ["N", 0.6666, 0.1685, 0.0122], ["N", 0.8345, 0.501, 0.0141], ["N", 0.0032, 0.8372, 0.0127], ["N", 0.0035, 0.3358, 0.0132], ["Ga", 0.1669, 0.667, 0.0545], ["Ga", 0.3337, 0.0009, 0.0539], ["Ga", 0.1674, 0.1667, 0.0544], ["Ga", 0.3334, 0.5002, 0.0548], ["Ga", 0.5002, 0.8341, 0.0546], ["Ga", 0.4998, 0.3331, 0.0545], ["Ga", 0.6661, 0.6668, 0.0553], ["Ga", 0.8335, 0.9993, 0.0545], ["Ga", 0.666, 0.1667, 0.0541], ["Ga", 0.8333, 0.4996, 0.0549], ["Ga", 0.0012, 0.8346, 0.0543], ["Ga", 0.001, 0.3342, 0.0545], ["N", 0.0, 0.5, 0.0682], ["N", 0.1667, 0.8333, 0.0682], ["N", 0.0, 0.0, 0.0682], ["N", 0.1667, 0.3333, 0.0682], ["N", 0.3333, 0.6667, 0.0682], ["N", 0.3333, 0.1667, 0.0682], ["N", 0.5, 0.5, 0.0682], ["N", 0.6667, 0.8333, 0.0682], ["N", 0.5, 0.0, 0.0682], ["N", 0.6667, 0.3333, 0.0682], ["N", 0.8333, 0.6667, 0.0682], ["N", 0.8333, 0.1667, 0.0682], ["Ga", 0.0, 0.5, 0.1094], ["Ga", 0.1667, 0.8333, 0.1094], ["Ga", 0.0, 0.0, 0.1094], ["Ga", 0.1667, 0.3333, 0.1094], ["Ga", 0.3333, 0.6667, 0.1094], ["Ga", 0.3333, 0.1667, 0.1094], ["Ga", 0.5, 0.5, 0.1094], ["Ga", 0.6667, 0.8333, 0.1094], ["Ga", 0.5, 0.0, 0.1094], ["Ga", 0.6667, 0.3333, 0.1094], ["Ga", 0.8333, 0.6667, 0.1094], ["Ga", 0.8333, 0.1667, 0.1094], ["N", 0.1667, 0.6667, 0.1229], ["N", 0.3333, 1.0, 0.1229], ["N", 0.1667, 0.1667, 0.1229], ["N", 0.3333, 0.5, 0.1229], ["N", 0.5, 0.8333, 0.1229], ["N", 0.5, 0.3333, 0.1229], ["N", 0.6667, 0.6667, 0.1229], ["N", 0.8333, 1.0, 0.1229], ["N", 0.6667, 0.1667, 0.1229], ["N", 0.8333, 0.5, 0.1229], ["N", 0.0, 0.8333, 0.1229], ["N", 1.0, 0.3333, 0.1229], ["Ga", 0.1667, 0.6667, 0.1641], ["Ga", 0.3333, 1.0, 0.1641], ["Ga", 0.1667, 0.1667, 0.1641], ["Ga", 0.3333, 0.5, 0.1641], ["Ga", 0.5, 0.8333, 0.1641], ["Ga", 0.5, 0.3333, 0.1641], ["Ga", 0.6667, 0.6667, 0.1641], ["Ga", 0.8333, 1.0, 0.1641], ["Ga", 0.6667, 0.1667, 0.1641], ["Ga", 0.8333, 0.5, 0.1641], ["Ga", 0.0, 0.8333, 0.1641], ["Ga", 1.0, 0.3333, 0.1641], ["N", 0.0, 0.5, 0.1775], ["N", 0.1667, 0.8333, 0.1775], ["N", 0.0, 0.0, 0.1775], ["N", 0.1667, 0.3333, 0.1775], ["N", 0.3333, 0.6667, 0.1775], ["N", 0.3333, 0.1667, 0.1775], ["N", 0.5, 0.5, 0.1775], ["N", 0.6667, 0.8333, 0.1775], ["N", 0.5, 0.0, 0.1775], ["N", 0.6667, 0.3333, 0.1775], ["N", 0.8333, 0.6667, 0.1775], ["N", 0.8333, 0.1667, 0.1775], ["Ga", 0.0, 0.5, 0.2187], ["Ga", 0.1667, 0.8333, 0.2187], ["Ga", 0.0, 0.0, 0.2187], ["Ga", 0.1667, 0.3333, 0.2187], ["Ga", 0.3333, 0.6667, 0.2187], ["Ga", 0.3333, 0.1667, 0.2187], ["Ga", 0.5, 0.5, 0.2187], ["Ga", 0.6667, 0.8333, 0.2187], ["Ga", 0.5, 0.0, 0.2187], ["Ga", 0.6667, 0.3333, 0.2187], ["Ga", 0.8333, 0.6667, 0.2187], ["Ga", 0.8333, 0.1667, 0.2187], ["N", 0.1667, 0.6667, 0.2322], ["N", 0.3333, 1.0, 0.2322], ["N", 0.1667, 0.1667, 0.2322], ["N", 0.3333, 0.5, 0.2322], ["N", 0.5, 0.8333, 0.2322], ["N", 0.5, 0.3333, 0.2322], ["N", 0.6667, 0.6667, 0.2322], ["N", 0.8333, 1.0, 0.2322], ["N", 0.6667, 0.1667, 0.2322], ["N", 0.8333, 0.5, 0.2322], ["N", 0.0, 0.8333, 0.2322], ["N", 1.0, 0.3333, 0.2322], ["H", 0.3333, 1.0, 0.2537], ["H", 0.1667, 0.1667, 0.2537], ["H", 0.3333, 0.5, 0.2537], ["H", 0.5, 0.8333, 0.2537], ["H", 0.6667, 0.6667, 0.2537], ["H", 0.6667, 0.1667, 0.2537], ["H", 0.8333, 0.5, 0.2537], ["H", 0.0, 0.8333, 0.2537], ["H", 1.0, 0.3333, 0.2537], ["O", 0.9132, 0.0959, 0.8526], ["O", 0.8351, 0.6373, 0.6274], ["Ta", 0.6942, 0.5219, 0.9402], ["O", 0.9292, 0.5689, 0.7254], ["O", 0.3912, 0.8891, 0.6766], ["O", 0.6678, 0.8654, 0.6293], ["Ta", 0.3231, 0.0718, 0.7772], ["O", 0.764, 0.7986, 0.7613], ["O", 0.1931, 0.9549, 0.6854], ["O", 0.9049, 0.0117, 0.8009], ["Ta", 0.0456, 0.493, 0.7094], ["O", 0.3993, 0.387, 0.6841], ["O", 0.4987, 0.5042, 0.9616], ["O", 0.3297, 0.9693, 0.9137], ["Ta", 0.0155, 0.3382, 0.6518], ["Ta", 0.5226, 0.7344, 0.8189], ["Ca", 0.6395, 0.1427, 0.7019], ["Ta", 0.3346, 0.0005, 0.6544], ["O", 0.8556, 0.167, 0.9629], ["O", 0.9608, 0.4643, 0.6295], ["O", 0.6729, 0.4698, 0.6755], ["O", 0.8057, 0.6624, 0.9646], ["O", 0.4747, 0.2409, 0.7679], ["O", 0.9298, 0.1058, 0.9057], ["O", 0.3276, 0.9393, 0.7558], ["O", 0.4472, 0.3904, 0.8593], ["Ta", 0.7494, 0.8835, 0.7236], ["O", 0.3625, 0.1715, 0.6307], ["Ta", 0.3437, 0.3365, 0.9343], ["O", 0.2298, 0.158, 0.8466], ["O", 0.9667, 0.4552, 0.8815], ["O", 0.4781, 0.9869, 0.6293], ["O", 0.0282, 0.3561, 0.9226], ["O", 0.639, 0.8031, 0.9626], ["Ta", 0.8308, 0.5107, 0.6528], ["O", 0.2906, 0.5452, 0.7224], ["O", 0.4686, 0.8033, 0.9154], ["O", 0.8866, 0.3874, 0.6817], ["O", 0.6672, 0.3495, 0.631], ["O", 0.3564, 0.0618, 0.8147], ["O", 0.4885, 0.4605, 0.6287], ["Ta", 0.5899, 0.6068, 0.7673], ["O", 0.3638, 0.506, 0.9168], ["Ta", 0.0876, 0.1247, 0.8715], ["Ta", 0.5014, 0.3436, 0.6555], ["Ta", 0.0023, 0.514, 0.9227], ["O", 0.5711, 0.5869, 0.8063], ["O", 0.4976, 0.17, 0.8716], ["O", 0.1608, 0.0889, 0.7699], ["O", 0.4763, 0.1733, 0.6753], ["Ta", 0.6748, 0.3039, 0.7774], ["O", 0.1092, 0.3196, 0.8731], ["O", 0.6618, 0.3616, 0.961], ["O", 0.4862, 0.6934, 0.6795], ["Ta", 0.9995, 0.1828, 0.9413], ["O", 0.174, 0.6695, 0.9146], ["O", 0.0687, 0.5252, 0.8298], ["O", 0.4445, 0.462, 0.7457], ["Ta", 0.903, 0.2507, 0.8817], ["O", 0.6226, 0.9399, 0.7268], ["O", 0.6203, 0.6765, 0.7227], ["O", 0.8675, 0.4566, 0.7884], ["O", 0.3494, 0.6751, 0.9617], ["Ta", 0.4986, 0.8334, 0.6535], ["O", 0.0143, 0.0325, 0.9601], ["Ca", 0.2034, 0.3353, 0.7524], ["Ta", 0.8129, 0.1158, 0.8183], ["O", 0.1835, 0.3227, 0.9607], ["O", 0.3538, 0.6963, 0.8297], ["O", 0.9684, 0.6721, 0.6746], ["O", 0.9955, 0.513, 0.9619], ["O", 0.1936, 0.8807, 0.6294], ["O", 0.3713, 0.7009, 0.6283], ["O", 0.5043, 0.7254, 0.7761], ["Ta", 0.4409, 0.5469, 0.7055], ["O", 0.669, 0.0015, 0.67], ["O", 0.9698, 0.7867, 0.7889], ["O", 0.6487, 0.9283, 0.8217], ["O", 0.4786, 0.9821, 0.9602], ["O", 0.8035, 0.2391, 0.8463], ["O", 0.7225, 0.5339, 0.7655], ["Ta", 0.581, 0.5524, 0.8774], ["O", 0.962, 0.2675, 0.7979], ["O", 0.9992, 0.817, 0.7373], ["O", 0.9561, 0.9844, 0.6295], ["O", 0.1008, 0.6343, 0.7709], ["Ca", 0.2127, 0.555, 0.8669], ["O", 0.183, 0.8316, 0.9607], ["Ta", 0.9603, 0.9432, 0.7724], ["O", 0.1434, 0.4751, 0.6773], ["Ca", 0.1273, 0.9624, 0.9277], ["O", 0.1499, 0.3494, 0.6277], ["O", 0.3463, 0.1992, 0.9597], ["O", 0.0444, 0.9551, 0.8856], ["Ca", 0.3678, 0.7688, 0.7457], ["O", 0.6422, 0.6471, 0.916], ["Ta", 0.4387, 0.2246, 0.8425], ["Ta", 0.8391, 0.009, 0.6546], ["O", 0.1832, 0.7061, 0.7119], ["O", 0.5196, 0.3776, 0.9153], ["O", 0.7399, 0.57, 0.8651], ["Ta", 0.0693, 0.4683, 0.7943], ["O", 0.5547, 0.6823, 0.8577], ["O", 0.8249, 0.8923, 0.6869], ["O", 0.0292, 0.3784, 0.7377], ["O", 0.9698, 0.1774, 0.6746], ["Ca", 0.5493, 0.1702, 0.919], ["Ta", 0.333, 0.8417, 0.937], ["Ta", 0.501, 0.6838, 0.9375], ["O", 0.6008, 0.3247, 0.819], ["Ca", 0.8326, 0.461, 0.842], ["O", 0.1998, 0.2004, 0.9115], ["Ta", 0.0752, 0.7881, 0.7035], ["Ta", 0.9311, 0.6343, 0.7635], ["O", 0.2322, 0.471, 0.7874], ["O", 0.9215, 0.0267, 0.7398], ["O", 0.8541, 0.1738, 0.6294], ["O", 0.8402, 0.5378, 0.9179], ["O", 0.6923, 0.159, 0.7937], ["O", 0.7575, 0.2153, 0.905], ["O", 0.702, 0.271, 0.7416]]}, "definitions": "The barrier for holes is the channel's valence edge less the insulator's, and that for electrons is the insulator's conduction edge less the channel's. By our own rule, the glass's valence edge passes over one filled level for every 20 anions, which in oxides usually puts it 0.2 to 0.7 eV under the highest, and with nitrogen can put it further. Its conduction edge passes over up to as many empty levels that are spread over fewer than ten atoms.", "run_times": ["r²SCAN and HSE06 on the channel's crystal (4 atoms): 11 s on 16 vCPUs (Intel Xeon).", "melt, quench and vibrations of the glass with PET-MAD, 6 runs (96 atoms): 1,748 to 2,634 s each on 4 vCPUs (AMD EPYC).", "r²SCAN relaxation of the glass in the DFT code, 6 runs (96 atoms): 156 to 643 s each on 16 vCPUs (AMD EPYC, Intel Xeon).", "levels of the glass in the DFT code, once with HSE06 and twice with dielectric-dependent PBE0, 6 runs (96 atoms): 288 to 598 s each on 16 vCPUs (Intel Xeon).", "melt and quench of the insulator on the channel with PET-MAD, 10 runs (289 atoms): 1,158 to 1,967 s each on 16 vCPUs (AMD EPYC, Intel Xeon).", "r²SCAN relaxation of the stack in the DFT code, 10 runs (379 atoms): 460 to 1,231 s each on 16 vCPUs (AMD EPYC, Intel Xeon)."]}